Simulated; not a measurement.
{"formula": "Cu2MgSiSe2S2", "space_group": "Fmm2", "property": "point defect", "of": {"defect": "N on Se's site"}, "method": {"name": "r²SCAN supercell at one k-point, searched from several starting structures in PBEsol, corrected for its size, and set against HSE06's band edges", "program": "VASP 6.6.1, with our DFT code for the band edges and the permittivity, and pydefect 0.10.1 for the correction", "known_error": "Twenty-four acceptors' levels were 0.26 eV from measured ones on average, and mostly too deep, and localised holes were up to 0.8 eV too deep; formation energies were 0.5 eV off for Schottky and Frenkel pairs, nearly all in halides, and a like calculation of neutral oxygen vacancies was 0.8 eV off."}, "notes": ["Charges from +1 to −1 were calculated, in a supercell of 48 atoms whose images lie 10.2 Å apart. There, at one mean-value k-point, away from Γ, VASP relaxed nine defect structures with PBEsol, and then, with r²SCAN, the best at each charge that the defect held. A relaxation stops, often at its first step in the second functional, once it is predicted to gain under 4 meV more in the first or 8 meV in the second, and that gain is counted. One that runs out of steps may have up to 50 meV left. The size correction (after Kumagai and Oba) uses a static permittivity of 8.5 to 8.9 by axis.", "N₂ is taken as no richer than at 1000 K and 1 bar, and all else is at 0 K.", "The remaining notes are on the crystal's structure and ground state.", "r²SCAN puts Cu's and Ag's filled d levels too high, so such a compound's gap is typically 0.6 to 1.1 eV too narrow, and can close."], "caution": "Some of these results are doubtful; see the notes after them.", "values": {"host_band_gap_eV": 2.41, "stable_charges": [0, -1], "further_charges_may_be_stable": true, "transition_levels": [{"charges": "0/-1", "above_valence_band_eV": 0.66, "below_conduction_band_eV": 1.75, "kind": "hole localised at the defect"}], "formation_energy_with_fermi_level_at_valence_band_top_eV": {"0": 2.45, "-1": 3.11}, "formation_energy_with_fermi_level_in_mid_gap_eV": 1.9, "growth_for_these_energies": {"favours_the_defect": "most", "chemical_potentials_from_elements_at_0_K_eV": {"N": -1.58, "Se": -0.5}, "in_equilibrium_with": ["the phases into which the crystal would decompose, in its place", "elemental Cu", "solid Cu₃SiSe₄ from OQMD", "solid Mg₂SiS₄ from the Materials Project", "solid MgS from the Materials Project", "solid Si₃N₄ from the Materials Project", "solid Cu₃SiS₄ from Alexandria"]}, "unpaired_electrons": {"0": 1, "-1": 0}, "capture_of_a_carrier": {"charge_before": 0, "captures": "electron", "zero_phonon_line_eV": 1.75, "relaxation_energy_eV": 0.17, "mean_phonon_energy_meV": 48, "huang_rhys_factor": null, "classical_barrier_to_nonradiative_capture_eV": 3.78, "emission_peak_if_radiative_eV": 1.58, "emission_width_at_300_K_eV": 0.25}}, "structure": {"cell": {"a": 7.811, "b": 7.832, "c": 10.548}, "sites": [["Cu", "8b", 0.25, 0.25, 0], ["Mg", "4a", 0, 0, 0.2234], ["Si", "4a", 0, 0, 0.7328], ["Se", "8c", 0, 0.2318, 0.864], ["S", "8d", 0.2214, 0, 0.6101]], "relaxed_in": "r²SCAN", "starting_structure": "a calculated one from the Open Quantum Materials Database"}, "ground_state": {"method": "r²SCAN", "program": "our DFT code", "energy_above_hull_meV_per_atom": 25, "magnetic_order": "none"}, "notes_on_the_results": {"notes": ["Aligned by the mean electrostatic potential, HSE06's valence-band top lies 0.67 eV below r²SCAN's, and its conduction-band bottom 0.07 eV above r²SCAN's, whose gap is 1.67 eV with the supercell's settings. Unless it is said below, a deep level stays put while those edges move, so its depth changes by that edge's shift.", "At the level (0/−1) the hole is localised on a pair of Cu that were 2.91 Å apart. Its energy is taken from the orbital that it empties, in the distorted cell with that orbital filled, since r²SCAN would spread it out, and moves with the valence-band top from r²SCAN to HSE06. It isn't known whether the defect can turn positive, since no starting structure put a second hole into the first one's distortion.", "At a charge of −1, it has 1 Si at 1.68 Å, 2 Cu at 1.99 Å and 1 Mg at 2.04 Å, where Se had 1 Si at 2.28 Å, 2 Cu at 2.43 Å and 1 Mg at 2.57 Å, and lies 0.3 Å off the site. At a charge of 0 the defect has the localised hole. It is shared by two Cu, which close from 2.91 to 2.65 Å and hold 33% of its orbital each.", "These energies put the crystal 25 meV per atom above its competing phases of other formulas, which is within the functional's error, so it is taken as level with them, which narrows the chemical potentials' range or fixes them.", "At a charge of 0 the defect can capture an electron from the conduction-band bottom, which frees 1.75 eV. The atoms then move, by 4.7 amu^½ Å in mass-weighted distance, and give 0.17 eV to phonons, so the emission peaks at 1.58 eV. Of that relaxation, 0.06 eV is the correction for the cell's size, mostly for the ions' polarisation beyond it. The motion and its forces are only those within the cell. By the forces that set off that motion, the phonons' mean energy is 48 meV, and so the Huang–Rhys factor is 3.4. That makes the band 0.21 eV wide at half its height in the cold, and 0.25 eV at 300 K. The two states' parabolas cross 3.8 eV up, which is the classical barrier to capture without light. Any error in HSE06's gap passes into these energies. Stiff modes rule the phonons' mean energy, and far softer ones the atoms' motion, so that Huang–Rhys factor can't be trusted. In our tests in GaN, this method's emission peaks were 0.15 to 0.9 eV too low.", "Only the nearest neighbours are listed, so longer bonds may be left out. HSE06 often makes so wide a gap too narrow, by a few tenths of an eV or, in the widest, by over 2 eV, so levels may lie further from one edge or both than is given, and one just inside the true gap may be missed. The edges' error also passes into the formation energies of charged states, and of those with a shallow or localised carrier."]}, "run_times": {"this_property": ["Our DFT code, r²SCAN single point (8 atoms, 4×4×4 k-mesh): 8 s on 4 vCPUs (AMD EPYC).", "Our DFT code, HSE06 single point with band energies (8 atoms, 4×4×4 k-mesh, bands at 3 k-points): 46 s on 16 vCPUs (AMD EPYC).", "Our DFT code, r²SCAN single point with band energies (8 atoms, 128 k-points, bands at 4 k-points): 9 s on 4 vCPUs (AMD EPYC).", "Our DFT code, r²SCAN DFPT Γ-point phonons, permittivity and Born charges with their ground state (8 atoms, 96 k-points, further k-points of its own for the field's response): 42 s on 16 vCPUs (AMD EPYC).", "pydefect, finite-size charge corrections, 12 runs: 2 to 3 s each on 4 vCPUs (AMD EPYC), summing to 33 s.", "Its runs, timed or not, include those on the perfect crystal, and any on an element, but not those behind its hull of competing phases."]}}